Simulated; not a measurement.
{"material": "amorphous SiO₂/largely crystalline HfO₂ with an oxide layer of 75% Ce and 25% Sc", "family": "dipole layers between amorphous silica and largely crystalline hafnia", "design": {"dopant": "Ce", "codopant": "Sc", "share": 25}, "added_cations_1e14_per_cm2": {"Ce": 5.44, "Sc": 1.81}, "method": "Learned potentials made this structure. NEP89 quenched the two films, and PET-MAD relaxed them, and then, with every mass set to 25 u, melted the middle of the stack at 5000 K, held it at 3200 K for 4.5 ps, cooled it to 1400 K in 9 ps and then to 100 K, and relaxed it. r²SCAN at 500 eV (PAW, Γ point, dipole correction) then relaxed it for up to 12 steps, towards 0.12 eV/Å. Atoms tagged 0 stayed where the potentials put them, and those tagged 2 moved as one body. The undoped stacks' and crystalline oxides' values were calculated beforehand in the DFT code, with the same PAW files. A threshold shift is the vacuum step of a blank, which is the same stack with a layer of HfO₂, less this stack's.", "check_against_measurements": "This method missed its check: for six elements, differences between mean shifts were 0.32 V off, where 0.25 was allowed and predicting no change gives 0.44. That supports a large change's direction, and not its size. The other quantities are unchecked. No measured shift was compared for Ce. Measured with Sc alone, in other stacks: −0.05 V for a whole film of its oxide, with fixed charge taken out (Adachi et al., ECS Transactions 11(4), 157, 2007).", "limits": "There is no silicon channel, gate metal or fixed charge, and the layer was put at the interface by hand. The potentials have no explicit long-range electrostatics. PET-MAD's energies favour large dipoles more than r²SCAN's do, so it probably exaggerates differences between layers. The slab's free faces can set its gap. The melt's height is fixed by an assumed volume for each oxide, which the added thickness mostly repeats.", "note": "This is one small glass. Its step scatters from glass to glass by 0.6 to 1.2 V, depending on the layer, so only the mean of many is a prediction. A state's shares are as the DFT code divides it among the atoms, and another division would give other shares.", "zero_of_the_shifts": "The blank only adds HfO₂ to HfO₂, which should shift nothing, yet its vacuum step lies 0.26 ± 0.05 V from that of the stack with no layer, for an unknown cause. So the zero of these shifts is unsure by about that much, and those from the blank were mostly more negative than the measured ones.", "threshold_shift_of_all_cells_V": {"mean": -0.376, "standard_error": 0.057, "cells": 125, "mean_from_the_stack_with_no_layer": -0.111}, "r2SCAN": {"vacuum_step_hafnia_less_silica_eV": -0.907, "slab_gap_eV": 1.381, "highest_filled_state_shares": {"O": 0.95, "Si": 0.0, "Hf": 0.04, "Ce": 0.0, "Sc": 0.0}, "lowest_empty_state_shares": {"O": 0.03, "Si": 0.0, "Hf": 0.0, "Ce": 0.96, "Sc": 0.0}, "threshold_shift_V": -0.719, "largest_force_left_eV_per_angstrom": 0.084, "dopants": {"Ce": {"effective_coordination_number": 3.82, "oxygen_bond_angstrom": 2.138, "share_of_its_oxygens_on_Si": 0.62, "share_of_its_oxygens_on_Hf": 0.46}, "Sc": {"effective_coordination_number": 4.68, "oxygen_bond_angstrom": 2.041, "share_of_its_oxygens_on_Si": 0.4, "share_of_its_oxygens_on_Hf": 0.6}}, "Si_O_Si_bridges": 37, "oxygens_on_one_Si": 22, "O_O_bonds": 0}, "structure_from_the_learned_potentials": {"cell_angstrom": [10.5, 10.5, 30.0], "elements": "O Si O O O O O O O O O O O Si Si Si O O Si Si O O O O Si Si O Si Si O Si O Si O O O O Si O Si Si O O O Si O O O O O Si O O O O O O O Si O Si O Si O O Si Si Si Si O O O O Hf O O O Hf O O O Hf O O Hf O O Hf Hf O O Hf O O O O Hf O O O O Hf Hf O Hf O Hf Hf O Hf O O O Hf O O Hf O O Hf O O O Hf Hf O Hf O O O O Hf Hf O O Hf O O O O O Hf O O Ce O O O O Ce O O O O O Sc O O O Ce Ce O Ce Sc O O Ce", "tags": "10011000111011110011001000001110011011000111110101101001111000011100110012112122211122112221111112212122222121121222112122112111221221122111222111111111111111111111111", "positions_angstrom": [[7.917, 6.607, 9.892], [8.002, 7.991, 6.368], [7.133, 3.147, 7.739], [9.245, 9.655, 14.357], [2.56, 4.698, 11.526], [8.863, 3.274, 5.831], [6.727, 7.056, 5.981], [1.797, 2.548, 8.818], [6.533, 3.035, 14.825], [7.595, 5.044, 16.103], [6.374, 5.298, 13.568], [3.029, 1.208, 6.904], [1.317, 8.355, 17.006], [7.706, 10.375, 10.478], [2.227, 1.582, 17.044], [6.867, 3.604, 16.316], [7.755, 9.486, 5.706], [6.931, 1.698, 5.482], [6.744, 3.725, 13.344], [9.311, 0.017, 12.946], [6.109, 5.636, 8.114], [7.339, 0.576, 7.842], [0.243, 4.423, 9.879], [2.779, 5.827, 8.72], [5.842, 5.8, 6.527], [6.678, 1.872, 8.609], [9.803, 2.257, 8.287], [6.895, 0.259, 6.284], [4.91, 9.028, 9.754], [5.845, 3.962, 17.568], [0.934, 8.608, 12.174], [10.271, 7.116, 8.499], [10.006, 3.238, 6.968], [2.848, 8.323, 14.983], [6.22, 9.81, 10.319], [5.298, 10.439, 6.286], [5.702, 3.022, 12.336], [2.698, 9.056, 16.431], [10.113, 4.796, 7.414], [2.876, 5.554, 7.12], [8.895, 7.682, 9.158], [7.387, 1.514, 10.036], [7.764, 10.2, 17.043], [5.55, 7.71, 9.125], [9.423, 7.992, 14.143], [3.761, 5.865, 16.32], [8.03, 8.326, 7.953], [5.716, 5.63, 10.8], [1.516, 6.285, 6.535], [9.704, 1.515, 13.425], [9.699, 2.822, 12.416], [4.183, 9.732, 8.452], [0.337, 3.858, 12.862], [0.881, 2.665, 6.319], [4.234, 6.1, 6.396], [8.772, 9.158, 10.03], [10.356, 9.802, 11.983], [2.188, 9.5, 12.652], [1.964, 4.011, 12.912], [3.01, 3.944, 6.926], [10.464, 6.344, 7.075], [6.355, 4.455, 5.712], [4.367, 0.51, 7.489], [2.273, 4.979, 14.134], [10.141, 2.192, 10.93], [6.297, 6.345, 9.502], [2.219, 2.569, 7.238], [7.271, 3.165, 6.126], [0.24, 2.868, 9.544], [4.204, 8.585, 11.136], [9.401, 7.14, 6.069], [5.075, 1.674, 8.392], [7.888, 9.922, 20.385], [9.354, 10.083, 24.09], [2.458, 9.615, 18.945], [0.622, 2.063, 20.831], [5.854, 8.62, 22.697], [9.317, 5.925, 20.378], [2.354, 0.842, 22.51], [2.354, 3.368, 22.698], [7.604, 0.876, 24.466], [5.897, 5.983, 20.425], [4.162, 9.954, 20.721], [5.368, 6.797, 18.696], [7.603, 7.501, 22.986], [4.102, 6.127, 24.458], [4.379, 4.66, 20.194], [7.835, 8.866, 18.575], [2.354, 10.085, 24.091], [4.105, 8.935, 24.518], [9.352, 0.837, 22.507], [4.174, 3.076, 18.83], [7.785, 1.981, 20.861], [8.281, 7.546, 13.122], [9.414, 1.89, 18.858], [7.629, 7.179, 20.785], [7.615, 2.991, 19.108], [4.104, 0.877, 24.461], [2.354, 8.618, 22.699], [7.437, 7.418, 17.172], [5.854, 6.094, 22.505], [4.137, 8.475, 19.254], [4.104, 2.252, 22.991], [9.354, 3.363, 22.702], [5.854, 4.836, 24.087], [7.601, 3.687, 24.516], [4.102, 7.503, 22.988], [0.553, 3.286, 19.155], [7.603, 8.935, 24.513], [0.795, 8.447, 19.153], [2.007, 1.607, 18.704], [0.605, 3.684, 24.516], [3.828, 2.083, 20.678], [5.855, 10.086, 24.09], [9.355, 8.614, 22.698], [0.601, 6.125, 24.466], [9.508, 0.554, 20.425], [4.141, 7.172, 20.927], [9.357, 6.086, 22.506], [2.452, 0.539, 20.443], [2.348, 6.091, 22.508], [4.104, 3.686, 24.516], [3.533, 2.499, 16.967], [9.088, 6.002, 17.047], [0.603, 7.498, 22.992], [0.668, 9.915, 20.68], [2.483, 5.637, 20.369], [4.096, 8.615, 17.159], [0.604, 8.934, 24.518], [7.603, 6.128, 24.458], [4.129, 0.891, 11.223], [2.353, 4.835, 24.09], [7.603, 2.25, 22.992], [0.454, 7.253, 20.843], [2.341, 4.164, 18.901], [0.604, 2.249, 22.99], [5.854, 3.369, 22.696], [9.61, 7.213, 15.515], [0.71, 2.058, 16.649], [9.777, 9.82, 18.529], [5.856, 0.843, 22.509], [9.354, 4.834, 24.09], [0.602, 0.874, 24.462], [9.476, 7.207, 18.731], [6.298, 7.085, 12.454], [5.936, 9.384, 18.987], [5.45, 8.499, 13.7], [0.447, 5.331, 16.744], [8.244, 3.51, 12.673], [4.09, 9.978, 12.895], [0.544, 4.737, 20.563], [7.411, 4.659, 20.252], [7.942, 0.088, 12.085], [7.906, 2.56, 16.991], [5.892, 1.907, 19.075], [1.555, 5.86, 10.206], [2.382, 7.06, 19.057], [1.089, 7.629, 10.95], [0.411, 7.739, 13.482], [9.364, 0.792, 16.682], [4.056, 2.878, 11.096], [2.499, 0.166, 16.284], [1.67, 6.451, 15.509], [5.997, 0.388, 20.435], [9.3, 4.509, 18.668], [2.758, 2.597, 12.827], [5.473, 6.71, 16.492]]}, "structure_after_r2SCAN": {"cell_angstrom": [10.5, 10.5, 30.0], "elements": "O Si O O O O O O O O O O O Si Si Si O O Si Si O O O O Si Si O Si Si O Si O Si O O O O Si O Si Si O O O Si O O O O O Si O O O O O O O Si O Si O Si O O Si Si Si Si O O O O Hf O O O Hf O O O Hf O O Hf O O Hf Hf O O Hf O O O O Hf O O O O Hf Hf O Hf O Hf Hf O Hf O O O Hf O O Hf O O Hf O O O Hf Hf O Hf O O O O Hf Hf O O Hf O O O O O Hf O O Ce O O O O Ce O O O O O Sc O O O Ce Ce O Ce Sc O O Ce", "tags": "10011000111011110011001000001110011011000111110101101001111000011100110012112122211122112221111112212122222121121222112122112111221221122111222111111111111111111111111", "positions_angstrom": [[7.895, 6.637, 9.915], [8.002, 7.991, 6.368], [7.133, 3.147, 7.739], [9.431, 9.625, 14.284], [2.634, 4.664, 11.488], [8.863, 3.274, 5.831], [6.727, 7.056, 5.981], [1.797, 2.548, 8.818], [7.065, 3.166, 14.966], [8.336, 5.182, 16.058], [6.714, 5.381, 13.672], [3.029, 1.208, 6.904], [1.984, 8.682, 16.955], [7.747, 10.384, 10.452], [3.01, 1.978, 17.08], [7.546, 3.797, 16.378], [7.755, 9.486, 5.706], [6.931, 1.698, 5.482], [7.086, 3.811, 13.464], [9.404, 0.006, 12.902], [6.109, 5.636, 8.114], [7.339, 0.576, 7.842], [0.258, 4.435, 9.886], [2.779, 5.827, 8.72], [5.842, 5.8, 6.527], [6.678, 1.872, 8.609], [9.803, 2.257, 8.287], [6.895, 0.259, 6.284], [4.947, 9.029, 9.743], [6.584, 4.242, 17.64], [1.165, 8.78, 12.03], [10.271, 7.116, 8.499], [10.006, 3.238, 6.968], [3.381, 8.931, 14.835], [6.289, 9.814, 10.184], [5.298, 10.439, 6.286], [5.975, 3.07, 12.584], [3.339, 9.433, 16.395], [10.113, 4.796, 7.414], [2.876, 5.554, 7.12], [8.895, 7.682, 9.158], [7.422, 1.528, 10.032], [8.504, 10.357, 17.1], [5.493, 7.664, 9.137], [9.868, 8.026, 14.112], [4.405, 6.256, 15.949], [8.03, 8.326, 7.953], [5.786, 5.578, 10.844], [1.516, 6.285, 6.535], [9.79, 1.501, 13.398], [9.89, 2.822, 12.422], [4.183, 9.732, 8.452], [0.556, 3.776, 12.962], [0.881, 2.665, 6.319], [4.234, 6.1, 6.396], [8.811, 9.145, 10.031], [10.446, 9.842, 11.894], [2.373, 9.784, 12.351], [2.142, 4.111, 12.959], [3.01, 3.944, 6.926], [10.464, 6.344, 7.075], [6.355, 4.455, 5.712], [4.367, 0.51, 7.489], [2.399, 5.258, 14.03], [10.278, 2.19, 10.94], [6.267, 6.32, 9.519], [2.219, 2.569, 7.238], [7.271, 3.165, 6.126], [0.277, 2.88, 9.528], [4.347, 8.62, 11.182], [9.401, 7.14, 6.069], [5.075, 1.674, 8.392], [8.602, 10.178, 20.41], [10.105, 10.326, 24.084], [3.159, 9.876, 18.916], [1.385, 2.281, 20.778], [6.605, 8.862, 22.691], [10.055, 6.138, 20.38], [3.105, 1.085, 22.504], [3.106, 3.611, 22.693], [8.356, 1.119, 24.46], [6.597, 6.238, 20.405], [4.885, 10.159, 20.696], [5.967, 6.981, 18.633], [8.354, 7.744, 22.981], [4.854, 6.37, 24.452], [5.104, 4.89, 20.231], [8.566, 9.008, 18.696], [3.106, 10.328, 24.086], [4.856, 9.178, 24.512], [10.103, 1.08, 22.501], [4.886, 3.302, 18.897], [8.537, 2.232, 20.871], [8.776, 7.352, 13.163], [10.123, 2.098, 18.871], [8.352, 7.461, 20.692], [8.33, 3.235, 19.154], [4.856, 1.12, 24.456], [3.106, 8.86, 22.694], [8.133, 7.53, 17.307], [6.606, 6.336, 22.499], [4.829, 8.714, 19.194], [4.855, 2.495, 22.985], [10.105, 3.606, 22.696], [6.606, 5.079, 24.081], [8.352, 3.93, 24.511], [4.854, 7.746, 22.983], [1.303, 3.513, 19.101], [8.354, 9.178, 24.508], [1.527, 8.679, 19.159], [3.032, 1.922, 18.752], [1.357, 3.927, 24.511], [4.625, 2.293, 20.762], [6.606, 10.329, 24.084], [10.107, 8.857, 22.693], [1.353, 6.368, 24.461], [10.249, 0.782, 20.455], [4.872, 7.428, 20.899], [10.109, 6.329, 22.5], [3.205, 0.766, 20.462], [3.1, 6.334, 22.502], [4.856, 3.929, 24.51], [4.302, 2.89, 16.915], [9.761, 6.179, 17.081], [1.355, 7.74, 22.986], [1.412, 10.135, 20.692], [3.186, 5.909, 20.362], [4.733, 8.891, 17.056], [1.356, 9.177, 24.512], [8.355, 6.371, 24.452], [4.46, 0.998, 11.431], [3.105, 5.078, 24.084], [8.354, 2.492, 22.986], [1.237, 7.467, 20.837], [3.074, 4.447, 18.913], [1.356, 2.492, 22.985], [6.605, 3.612, 22.69], [10.212, 7.368, 15.522], [1.46, 2.504, 16.951], [10.49, 10.039, 18.573], [6.608, 1.086, 22.504], [10.106, 5.077, 24.084], [1.353, 1.117, 24.456], [10.241, 7.416, 18.745], [6.767, 7.061, 12.42], [6.662, 9.558, 18.981], [5.9, 8.388, 13.638], [1.185, 5.67, 16.816], [8.5, 3.625, 12.644], [4.3, 9.91, 12.96], [1.259, 4.971, 20.53], [8.137, 4.925, 20.267], [8.0, 0.037, 12.071], [8.588, 2.736, 17.031], [6.618, 2.134, 19.086], [1.594, 5.861, 10.219], [3.106, 7.309, 19.008], [1.243, 7.708, 10.871], [0.866, 7.963, 13.442], [10.057, 0.999, 16.832], [4.339, 2.982, 11.329], [3.122, 0.548, 16.328], [2.244, 6.777, 15.465], [6.699, 0.61, 20.445], [10.005, 4.706, 18.665], [3.059, 2.783, 13.056], [6.149, 6.924, 16.465]]}, "run_times": ["melt and quench of 2 cells with the learned potential PET-MAD, 64 runs (167 atoms): 2,553 to 7,236 s each on 4 vCPUs (AMD EPYC, Intel Xeon).", "r²SCAN relaxation, 128 runs (167 atoms): 514 to 8,829 s each on 16 vCPUs (AMD EPYC, Intel Xeon).", "HSE06 single point, 4 runs (167 atoms): 463 to 1,348 s each on 16 vCPUs (AMD EPYC, Intel Xeon)."]}